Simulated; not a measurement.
{"formula": "Rh4Zn3Si", "space_group": "R-3m", "property": "electric field gradients and quadrupole couplings", "method": {"name": "r²SCAN", "program": "dft", "known_error": "In our tests on 74 crystals, 83 quadrupole couplings of various elements lay typically 10% from the measured ones, and within 25% four times in five, though small ones can be far off."}, "notes": ["The gradients are for atoms at rest. Vzz is the tensor's principal value of largest size. A coupling is the size of eQVzz/h, for the isotope's tabulated quadrupole moment Q (Stone, IAEA, INDC(NDS)-0833, 2021). A site's number counts its element's sites in the structure's order."], "caution": "Some of these results are doubtful; see the notes after them.", "values": {"sites": {"Rh1": {"Vzz_1e21_V_per_m2": -1.25, "asymmetry": 0.0}, "Rh2": {"Vzz_1e21_V_per_m2": 2.08, "asymmetry": 0.0}, "Zn1": {"Vzz_1e21_V_per_m2": 0.19, "asymmetry": 0.0, "Vzz_axis": "along c (towards a neighbouring Rh)", "isotope": "67Zn", "quadrupole_coupling_size_MHz": 0.554, "highest_NQR_line_MHz": 0.166}, "Zn2": {"Vzz_1e21_V_per_m2": 0.67, "asymmetry": 0.0, "Vzz_axis": "along c (towards a neighbouring Rh)", "isotope": "67Zn", "quadrupole_coupling_size_MHz": 1.97, "highest_NQR_line_MHz": 0.592}, "Si": {"Vzz_1e21_V_per_m2": -1.38, "asymmetry": 0.0}}}, "structure": {"cell": {"a": 4.196, "c": 20.484}, "sites": [["Rh", "6c", 0, 0, 0.1293], ["Rh", "6c", 0, 0, 0.3806], ["Zn", "3a", 0, 0, 0], ["Zn", "6c", 0, 0, 0.2544], ["Si", "3b", 0, 0, 0.5]], "relaxed_in": "r²SCAN", "starting_structure": "a guess, made by putting other elements into another crystal's structure, and relaxing or resizing it with learned potentials"}, "ground_state": {"method": "r²SCAN", "program": "dft", "energy_above_hull_meV_per_atom": 0, "magnetic_order": "none"}, "notes_on_the_results": {"notes": ["At Zn1, a coarser mesh of k-points changes the gradient by 5%.", "At Rh1, Rh2 and Si, a coarser mesh of k-points may change the gradient by up to a quarter, or by 0.04 × 10²¹ V/m² where it is small.", "The remaining notes are on the crystal's structure and ground state.", "Learned potentials relaxed some other structures of this formula and put them higher, and DFT didn't calculate them, so one may still be lower."]}, "run_times": {"this_property": ["r²SCAN single point with electric field gradients, 2 runs (8 atoms): 10 s (2,048 k-points) and 18 s (4,000 k-points) on 16 vCPUs (AMD EPYC)."]}}